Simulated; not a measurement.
{"formula": "Sc5Co2Al4", "space_group": "Pbam", "property": "magnetic moments under pressure", "method": {"name": "r²SCAN, from cells of slightly less and more volume with the shape and atoms relaxed, at 0 K", "program": "dft", "known_error": "In our tests of r²SCAN on three strongly magnetic metals, the net moment's fall with pressure was within 12% of the measured one in two of them, but three times too small in YFe₂, and in 29 crystals whose d ln m/d ln V was 1 or more, another meta-GGA found no magnetic order in half, and typically differed by a factor of two in the rest."}, "notes": ["The remaining notes are on the crystal's structure and ground state.", "r²SCAN puts the magnetic metals Cr, Fe and Co too low in energy beside many of their compounds, so one that has been made can seem unstable, most of all where that element is among its competing phases.", "r²SCAN can give a metal moments that are too large, or that the real one lacks, and can choose the wrong order."], "structure": {"cell": {"a": 7.307, "b": 16.67, "c": 3.206}, "sites": [["Sc", "2a", 0, 0, 0], ["Sc", "4g", 0.1221, 0.4165, 0], ["Sc", "4g", 0.2462, 0.2225, 0], ["Co", "4h", 0.0238, 0.3064, 0.5], ["Al", "4h", 0.067, 0.8478, 0.5], ["Al", "4h", 0.2077, 0.5743, 0.5]], "relaxed_in": "r²SCAN", "starting_structure": "a guess, made by putting other elements into another crystal's structure, and relaxing or resizing it with learned potentials"}, "values": {"log_moment_slope_with_log_volume": 2.91, "hydrostatic_bulk_modulus_GPa": 89.7}, "ground_state": {"method": "r²SCAN", "program": "dft", "energy_above_hull_meV_per_atom": 10, "magnetic_order": "antiferromagnetic"}, "notes_on_the_results": {"notes": ["With 2% less and more volume (steps of 0.02 in ln V), and the shape and atoms relaxed, in the same magnetic order, the pressure changes by +1.87 and −1.72 GPa, which is a bulk modulus of 89.7 GPa. Each 1% of volume changes a by 0.32%, b by 0.30% and c by 0.38%.", "The integral of the spin density's size, which is 0.27 μB per atom, changes by −5.85% when squeezed and by +5.81% when stretched, so d ln m/d ln V is 2.91."]}, "run_times": {"this_property": ["r²SCAN relaxation in a fixed cell, 6 runs (22 atoms, 220 k-points, spin-polarised): from 35 s (1 step) to 1.8 min (3 steps) on 16 vCPUs, summing to 7.2 min."]}}